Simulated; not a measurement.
{"step": "O2* → 2 O*", "covered_by": "O*, 10 in the cell, or 9.7 a nm²", "face": "Ir(111)", "about": "Part of a network of reactions for the thermal atomic layer deposition of Ir on itself. The slab was cut from the crystal at rev-vdW-DF2's lattice (a = 3.859 Å), and is 11.1 Å thick, with its lowest 67% of atoms held. In rev-vdW-DF2's tests of this slab with Cl, CO and an adatom, a finer k-mesh than the energies' moved an energy of adsorption by up to 0.02 eV (1.0%), a wider cell (where the site was the same) by 0.05 eV (2.3%), and more held layers by 0.06 eV (2.9%), where the percentages are of those energies' mean size.", "method": "Plane-wave PAW DFT in our DFT code. rev-vdW-DF2 made the structures and vibrations, from starts that learned potentials proposed, and r²SCAN+rVV10, optB88-vdW and RPBE are single points on those structures. optB88-vdW is close kin to rev-vdW-DF2, so their agreement shows little. RPBE has no dispersion, so it binds large fragments too weakly, to the slab and to each other. A star marks what is adsorbed. Energies are electronic, with no zero-point energy unless they say so. PET-MAD ran with D3 dispersion. The slab is Ir96, with its lowest 64 atoms held, in a cell of 1.03 nm² by 27.5 Å, with a dipole correction. Its k-mesh is 2×2 shifted for structures and 3×3 shifted for energies, which are extrapolated from a Gaussian smearing of 0.2 eV. Each energy had a search for lower electronic states. rev-vdW-DF2's also tested for a magnet, and the other methods have spin only where it found one. In a bond or a structure the slab's atoms are marked (s) and the layer's (l), and z is from the slab's highest atom under the layer alone. Atoms count as bonded within 1.22 times the sum of their covalent radii plus 0.1 Å, and hollows of different stacking aren't told apart. Wavenumbers are with the slab held still, so by the reduced mass the stretch of a bond to one of its atoms is too low, by up to about half where that atom is much the lighter. The layer is held still too, so the stretch of a heavy atom's bond to one of its light atoms can be several times too low. The layer's copies are spectators, and whatever the equation names is added to them. Every structure has that same count, which stay whole on the slab but are arranged anew, and its energy is taken against the layer alone, as its own search arranged it, which needn't be the lowest way. What is added can squeeze the spectators into the rest of a small cell, which can cost more than on a wide face at this coverage. Only a metal atom that is added, bare or in a complex, may bond to spectators, and not if one of its ligands is their like. Any other bond to one counts as another species, and so as another step. Whether such a layer would form, or last at a process's temperature, isn't tested here. Each reactant and product is at its lowest found, in a cell of its own with the whole layer. But O2* was sought by landing the free molecule, so a lower form may lie behind a barrier. A path may pass through such a form, and the values still count from the given one.", "the_layer_alone_in_rev-vdW-DF2": {"copies_by_their_bonds": {"O to 3 Ir": 10}}, "search": "The learned potential PET-MAD began 18 scans and 40 guesses with the bonds half made, tried tops in 112 further arrangements of the spectators, and refined the lowest. DFT tried 3 of its lowest paths, and a lower one may exist. Moves between sites, of the spectators too, are taken to be faster than the step.", "known_errors": ["Against 15 barriers of small molecules on Ru, Rh, Ir and NiAl, derived from measurements (three are those of functionals that match molecular beams, one of them RPBE), the mean absolute error was 0.41 eV (46% of the mean size) in rev-vdW-DF2, 0.50 (55%) in r²SCAN+rVV10, 0.35 (39%) in optB88-vdW and 0.16 (18%) in RPBE. On average rev-vdW-DF2 put the 7 from the gas 0.56 eV (77%) too low, the 5 splittings on the surface 0.29 eV (31%) too low and the 3 recombinations 0.28 eV (22%) too high. In rev-vdW-DF2, 29 differences between them of over 0.2 eV (0.87 on average) were 58% off, and 86% had the right sign. So rev-vdW-DF2 missed our pass mark (0.2 eV and 25%, with differences under 50% off and 85% right in sign). RPBE met it. Trends between faces are barely tested. No measured case had a halogen, a precursor or a large ligand, or was on Mo or a silicide.", "That check is of clean faces. Among spectators only two values were checked, water's binding among O on Ru and CO's barrier to burning among O on Rh (with 0.44 of a layer, against the measured 0.5), and the mean absolute error was 0.18 eV (20% of the mean size) in rev-vdW-DF2, 0.33 (37%) in r²SCAN+rVV10, 0.18 (21%) in optB88-vdW and 0.27 (30%) in RPBE. These are too few for a pass.", "A lower arrangement may exist. A fragment that is no step's reactant has seldom had such a start.", "Of 161 random states and tops on covered faces, a search twice as long from another seed found one lower by over 0.1 eV for 29 (18%), by 1.12 eV at most, and only a higher one for 25. It found one for 1 of the 2 that had none.", "In 14 random cases with no spin in the narrower cells, VASP's r²SCAN+rVV10 gave the saddles' heights over their two ends within 0.008 eV of this program's on average (1.0% of their mean size), and 0.04 eV at worst."], "outcome": "The top is a saddle that was converged on DFT's forces, with a negative curvature along its mode. DFT relaxations from its two sides gave the structures before and after it. Those could stop at 0.05 eV/Å, so either may be a shelf and no true minimum.", "top_above_the_reactants_eV": {"covered": {"rev-vdW-DF2": 0.36, "r²SCAN+rVV10": 0.38, "optB88-vdW": 0.36, "RPBE": 0.47, "range": "0.11 eV, 28% of their mean size (0.02 eV without RPBE)"}, "clean": {"rev-vdW-DF2": 0.13, "r²SCAN+rVV10": 0.22, "optB88-vdW": 0.1, "RPBE": 0.13}}, "top_above_the_free_molecule_eV": {"covered": {"rev-vdW-DF2": -0.15, "r²SCAN+rVV10": -0.1, "optB88-vdW": -0.12, "RPBE": 0.79, "range": "0.94 eV, 324% of their mean size (0.05 eV without RPBE)", "signs": "differ, but only by RPBE's"}, "clean": {"rev-vdW-DF2": -1.46, "r²SCAN+rVV10": -1.32, "optB88-vdW": -1.51, "RPBE": -0.73}}, "top_above_the_products_eV": {"covered": {"rev-vdW-DF2": 1.5, "r²SCAN+rVV10": 1.83, "optB88-vdW": 1.46, "RPBE": 1.27, "range": "0.56 eV, 37% of their mean size (0.37 eV without RPBE)"}, "clean": {"rev-vdW-DF2": 2.5, "r²SCAN+rVV10": 2.8, "optB88-vdW": 2.47, "RPBE": 2.3}}, "reaction_energy_eV": {"covered": {"rev-vdW-DF2": -1.13, "r²SCAN+rVV10": -1.45, "optB88-vdW": -1.1, "RPBE": -0.81, "range": "0.64 eV, 57% of their mean size (0.35 eV without RPBE)", "signs": "agree"}, "clean": {"rev-vdW-DF2": -2.37, "r²SCAN+rVV10": -2.57, "optB88-vdW": -2.37, "RPBE": -2.16}}, "rise_of_the_top_from_the_clean_face_eV": {"rev-vdW-DF2": 1.31, "r²SCAN+rVV10": 1.22, "optB88-vdW": 1.39, "RPBE": 1.52, "range": "0.30 eV, 22% of their mean size (0.17 eV without RPBE)", "signs": "agree"}, "rates": {"about": "By transition-state theory, at kT/h over the highest in free energy of the top and the two sides, with no tunnelling, diffusion or count of equivalent paths. Where two fragments meet, a constant is per site, and is to be multiplied by both coverages. The adsorbate's atoms vibrate harmonically on a rigid slab, with imaginary modes and those under 50 cm⁻¹ raised to that, which understates the entropy of what is loosely bound. They leave out the layer's own vibrations and the entropy of its arrangements.", "°C": [200, 300, 400], "forward": {"rev-vdW-DF2_zero_point_change_to_the_top_eV": -0.03, "rev-vdW-DF2_prefactor_over_the_top_at_300_°C_per_s": "6.3e+12", "log10_rate_constant_per_s": {"rev-vdW-DF2": [9.3, 9.9, 10.4], "r²SCAN+rVV10": [9.1, 9.8, 10.2], "optB88-vdW": [9.3, 9.9, 10.4], "RPBE": [8.1, 9.0, 9.6], "range": [1.2, 0.9, 0.8], "range_without_RPBE": [0.2, 0.1, 0.2]}}, "backward": {"rev-vdW-DF2_zero_point_change_to_the_top_eV": -0.05, "rev-vdW-DF2_prefactor_over_the_top_at_300_°C_per_s": "1.8e+13", "log10_rate_constant_per_s": {"rev-vdW-DF2": [-2.2, 0.6, 2.5], "r²SCAN+rVV10": [-5.8, -2.4, 0.0], "optB88-vdW": [-1.8, 0.9, 2.8], "RPBE": [0.2, 2.5, 4.2], "range": [6.0, 4.9, 4.2], "range_without_RPBE": [4.0, 3.3, 2.8]}}, "from_the_gas": {"about": "Of an ideal gas that is trapped at every collision, and then either leaves or takes this step, on 15 sites a nm². It assumes a free way to where the path begins, which may be a ready hole in the layer, so the real chance may be orders of magnitude lower.", "collisions_per_site_and_s_at_10_Pa": [14000.0, 13000.0, 12000.0], "log10_chance_per_collision_if_the_way_in_is_free": {"rev-vdW-DF2": [-2.7, -2.9, -3.0], "r²SCAN+rVV10": [-3.3, -3.3, -3.4], "optB88-vdW": [-3.0, -3.1, -3.2], "RPBE": [-12.7, -11.1, -10.0], "range": [10.0, 8.2, 7.0], "range_without_RPBE": [0.6, 0.4, 0.4]}}}, "in_rev-vdW-DF2": {"apart": {"O2*": "O to 1 Ir (×2)", "O*": "O to 3 Ir"}, "along_the_path": {"before": {"eV_against_the_top_on_the_structures_mesh": -0.12, "parting_O1–O2_Å": 1.43, "bonded": "O to 1 Ir; O to 2 Ir"}, "top": {"eV_against_the_top_on_the_structures_mesh": 0.0, "parting_O1–O2_Å": 1.7, "bonded": "O to 1 Ir; O to 2 Ir"}, "after": {"eV_against_the_top_on_the_structures_mesh": -0.8, "parting_O1–O2_Å": 3.09, "bonded": "O to 1 Ir; O to 3 Ir"}}, "at_the_top": {"bonds_to_the_slab_Å": {"O1–Ir(s)": [1.89], "O2–Ir(s)": [2.07, 2.09]}, "bader_charge_e": -0.87, "bader_charges_e": {"O1": -0.41, "O2": -0.46}, "work_function_eV": {"the_layer_alone": 6.36, "with_it": 6.6}, "wavenumbers_cm-1": "396i 215 275 294 514 590", "to_the_nearest_spectators_Å": ["O2–O(l) 2.92", "O1–O(l) 3.32", "O1–O(l) 3.48"], "structure_Å": "O1 0.00 0.00 1.75; O2 0.02 -1.68 1.55; Ir(s) -0.08 0.51 -0.06; Ir(s) -1.34 -1.80 -0.03; Ir(s) 1.24 -1.84 -0.12; O(l) -2.72 -2.60 1.21; O(l) 2.60 2.00 1.22; O(l) -2.78 2.03 1.25"}}, "notes": ["In RPBE the reactant lies above the free molecule at this structure, so barriers and rates from that state mean little there."], "doubts": ["The barrier to getting through the layer from the gas has no estimate here, and may be what limits this step."], "run_times": ["a search for a fragment's layers with the learned potential PET-MAD (114 atoms): 1,346 s on 16 vCPUs (AMD EPYC).", "anneals by molecular dynamics, and relaxations with a learned potential, and not DFT (106 atoms): 139 s on one shared H100.", "relaxations with a learned potential, and not DFT (106 atoms): 1 s on one shared H100.", "rev-vdW-DF2 relaxation of a slab in our DFT code, 5 runs (106 atoms): 68 to 123 s each on 16 vCPUs (AMD EPYC, Intel Xeon).", "rev-vdW-DF2 single point on a slab in our DFT code, with a search for lower electronic states, 3 runs (106 to 108 atoms): 48 to 496 s each on 16 vCPUs (AMD EPYC).", "a search for a fragment's poses with the learned potential PET-MAD (98 atoms): 191 s on 16 vCPUs (AMD EPYC).", "a search for a step's saddles with the learned potential PET-MAD, 2 runs (98 to 108 atoms): 664 to 890 s each on 16 vCPUs (AMD EPYC).", "a search for a fragment's poses among spectators with the learned potential PET-MAD (108 atoms): 187 s on 16 vCPUs (AMD EPYC).", "rev-vdW-DF2 search for a saddle and its ends in our DFT code, with the learned potential PET-MAD choosing the steps (108 atoms): 1,275 s on 16 vCPUs (AMD EPYC).", "r²SCAN+rVV10 single point on a slab in our DFT code, with a search for lower electronic states, 2 runs (106 to 108 atoms): 225 to 234 s each on 16 vCPUs (AMD EPYC).", "optB88-vdW single point on a slab in our DFT code, with a search for lower electronic states, 2 runs (106 to 108 atoms): 67 to 71 s each on 16 vCPUs (AMD EPYC).", "RPBE single point on a slab in our DFT code, with a search for lower electronic states, 2 runs (106 to 108 atoms): 48 to 61 s each on 16 vCPUs (AMD EPYC).", "rev-vdW-DF2 force constants of an adsorbate by finite differences in our DFT code (108 atoms): 283 s on 16 vCPUs (AMD EPYC)."]}